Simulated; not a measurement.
{"formula": "YAsTe", "space_group": "Pnma", "property": "spin–orbit splittings at the band edges", "method": {"name": "r²SCAN with spin–orbit coupling", "program": "dft", "known_error": "In our tests on 11 semiconductors with no atom heavier than tellurium, r²SCAN's split-off energies were typically 5% under the measured ones (in Carrier and Wei, arXiv:cond-mat/0403409), while its gaps are usually too narrow, and its spin splittings have had only one test against measurement (Sakano et al., arXiv:1205.3005)."}, "notes": ["The bands, and so the gap, were made self-consistent with spin–orbit coupling, with no atom moved.", "The crystal has an inversion, which with time reversal keeps every level twofold, so no band's spins are split.", "Coordinates of k are in the reciprocal axes of the conventional cell."], "caution": "The crystal's structure or ground state is in some doubt; see the notes after the results.", "structure": {"cell": {"a": 7.527, "b": 4.043, "c": 9.901}, "sites": [["Y", "4c", 0.2308, 0.25, 0.1587], ["As", "4c", 0.096, 0.25, 0.4607], ["Te", "4c", 0.085, 0.25, 0.8516]], "relaxed_in": "r²SCAN+rVV10", "starting_structure": "a calculated one, made by putting other elements into a structure from the Materials Project or the Crystallography Open Database and relaxing it with the learned potential PET-OMat"}, "values": {"r²SCAN_gap_without_the_coupling_eV": 0.37, "r²SCAN_gap_with_the_coupling_eV": 0.33, "valence_top_at": "near k = (0.31, 0, 0.06)", "conduction_bottom_at": "zone-boundary point k = (0.5, 0, 0.5)", "valence_spin_splitting_meV": 0, "valence_spin_splitting_coefficient_α_eV_Å": 0, "conduction_spin_splitting_meV": 0, "conduction_spin_splitting_coefficient_α_eV_Å": 0}, "ground_state": {"method": "r²SCAN+rVV10", "program": "dft", "energy_above_hull_meV_per_atom": 0, "magnetic_order": "none"}, "notes_on_the_results": {"notes": ["Without the coupling, neither edge is a threefold level that lies clear of the other bands, so no split-off energy is given.", "The remaining notes are on the crystal's structure and ground state.", "In r²SCAN+rVV10, a gap as narrow as this crystal's is often half the real one, or less."]}, "run_times": {"this_property": ["r²SCAN single point, 2 runs (12 atoms): 11 s (36 k-points) and 22 s (126 k-points) on 4 vCPUs (AMD EPYC).", "r²SCAN single point with band energies (12 atoms, 72 k-points, bands at 103 k-points): 12 s on 16 vCPUs (AMD EPYC).", "r²SCAN single point with band energies, 3 runs (12 atoms, 72 k-points): from 16 s (bands at 10 k-points) to 22 s (bands at 14 k-points) on 4 vCPUs (AMD EPYC), summing to 59 s.", "r²SCAN+SOC single point with band energies (12 atoms, 60 k-points, with a search for the band edges over many further k-points): 23 s on 16 vCPUs (AMD EPYC).", "Together these used 15 vCPU-minutes."]}}